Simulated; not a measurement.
{"formula": "CaLaPt10Sb2", "space_group": "R-3", "property": "electric field gradients and quadrupole couplings", "method": {"name": "r²SCAN", "program": "dft", "known_error": "These runs use's own PAW data, which differ from the ground state's."}, "notes": ["The gradients are for atoms at rest. Vzz is the tensor's principal value of largest size. A coupling is the size of eQVzz/h, for the isotope's tabulated quadrupole moment Q (Stone, IAEA, INDC(NDS)-0833, 2021). A site's number counts its element's sites in the structure's order.", "Spin–orbit coupling is left out, which can move the gradients at and beside Pt and Sb. In our tests it moved some heavy elements' by next to nothing, and Bi's in Bi₂Se₃ by over half."], "caution": "Some of these results are doubtful; see the notes after them.", "values": {"sites": {"Ca": {"Vzz_1e21_V_per_m2": 0.25, "asymmetry": 0.0, "isotope": "43Ca", "quadrupole_coupling_size_MHz": 0.242, "highest_NQR_line_MHz": 0.052}, "La": {"Vzz_1e21_V_per_m2": 9.27, "asymmetry": 0.0, "isotope": "139La", "quadrupole_coupling_size_MHz": 46.2, "highest_NQR_line_MHz": 9.9}, "Pt1": {"Vzz_1e21_V_per_m2": -14.1, "asymmetry": 0.0, "Vzz_axis": "along c"}, "Pt2": {"Vzz_1e21_V_per_m2": -20.8, "asymmetry": 0.0, "Vzz_axis": "along c (towards a neighbouring Sb)"}, "Pt3": {"Vzz_1e21_V_per_m2": -18.5, "asymmetry": 0.07, "Vzz_axis": "at 90° to its shortest bond (to Sb)"}, "Sb": {"Vzz_1e21_V_per_m2": -25.9, "asymmetry": 0.0, "isotope": "121Sb", "quadrupole_coupling_size_MHz": 340, "highest_NQR_line_MHz": 102}}}, "structure": {"cell": {"a": 5.377, "c": 31.173}, "sites": [["Ca", "3a", 0, 0, 0], ["La", "3b", 0, 0, 0.5], ["Pt", "6c", 0, 0, 0.1659], ["Pt", "6c", 0, 0, 0.3123], ["Pt", "18f", 0.0019, 0.4478, 0.5733], ["Sb", "6c", 0, 0, 0.3932]], "relaxed_in": "r²SCAN", "starting_structure": "a calculated one, made by putting other elements into a structure from the Materials Project or the Crystallography Open Database and relaxing it with the learned potential PET-OMat"}, "ground_state": {"method": "r²SCAN", "program": "dft", "energy_above_hull_meV_per_atom": 25, "magnetic_order": "none"}, "notes_on_the_results": {"notes": ["By Löwdin's projections in the DFT code, Pt1's d orbitals hold 9.05 electrons, and dxy + dx²−y² − (dxz + dyz)/2 − dz² is +0.15, with z along the axis of Vzz; Pt2's d orbitals hold 9.12 electrons, and dxy + dx²−y² − (dxz + dyz)/2 − dz² is +0.23, with z along the axis of Vzz; Pt3's d orbitals hold 8.99 electrons, and dxy + dx²−y² − (dxz + dyz)/2 − dz² is +0.08, with z along the axis of Vzz. These counts move charge from anions to cations, so they compare only between sites with like neighbours, and to about 0.03 electron. A positive imbalance makes Vzz more positive, but uneven p orbitals, which aren't counted, often outweigh it.", "The gradient at Pt1, Pt2 and Pt3 is what is left of large parts that cancel.", "At Ca, La and Sb, a coarser mesh of k-points may change the gradient by up to a quarter, or by 0.04 × 10²¹ V/m² where it is small.", "We haven't compared a gradient at Pt1, Pt2 and Pt3 with measurement, so the known error doesn't cover it."]}, "run_times": {"this_property": ["r²SCAN single point with electric field gradients (14 atoms, 722 k-points): 3.4 min on 4 vCPUs (Intel Xeon).", "r²SCAN single point with electric field gradients on a coarser k-mesh as a check (14 atoms, 392 k-points): 2.3 min on 4 vCPUs (Intel Xeon).", "r²SCAN single point (14 atoms, 392 k-points): 25 s on 16 vCPUs (AMD EPYC).", "Together these used 29 vCPU-minutes."]}}